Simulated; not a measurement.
{"formula": "CuTiPSe5", "space_group": "P-1", "property": "point defect", "of": {"defect": "interstitial Se"}, "method": {"name": "HSE06 supercell at one k-point, with the atoms held where r²SCAN+rVV10 left them after a search in PBEsol, and corrected for its size", "program": "VASP 6.6.1, with our DFT code for the band gap and the permittivities, and pydefect 0.10.1 for the correction"}, "notes": ["Each charge's spin was chosen at a k-point that splits degenerate levels, and in PBEsol unless another came close there, so a higher one may be the true one. Only its likeliest places were calculated, so a lower one may have been missed. Only the nearest neighbours are listed, so longer bonds may be left out.", "The remaining notes are on the crystal's structure and ground state.", "r²SCAN+rVV10 puts Cu's and Ag's filled d levels too high, so such a compound's gap is typically 0.6 to 1.1 eV too narrow, and can close."], "caution": "Some of these results are doubtful; see the notes after them.", "values": {"host_band_gap_eV": 0.93, "stable_charges": [2, 1, 0], "transition_levels": [{"charges": "+2/+1", "above_valence_band_eV": 0.31, "below_conduction_band_eV": 0.62}, {"charges": "+1/0", "above_valence_band_eV": 0.42, "below_conduction_band_eV": 0.51}]}, "structure": {"cell": {"a": 7.29, "b": 7.202, "c": 15.276, "alpha": 78.32, "beta": 89.96, "gamma": 76.75}, "sites": [["Cu", "2i", 0.0355, 0.3471, 0.3714], ["Cu", "2i", 0.447, 0.732, 0.8628], ["Ti", "2i", 0.2256, 0.4997, 0.4998], ["Ti", "2i", 0.2727, 0.5028, 0.9999], ["P", "2i", 0.0649, 0.2148, 0.1554], ["P", "2i", 0.4636, 0.6578, 0.6478], ["Se", "2i", 0.0088, 0.4596, 0.8848], ["Se", "2i", 0.0616, 0.2289, 0.529], ["Se", "2i", 0.0925, 0.0806, 0.2943], ["Se", "2i", 0.1534, 0.8667, 0.9257], ["Se", "2i", 0.2516, 0.5549, 0.3283], ["Se", "2i", 0.275, 0.4438, 0.6717], ["Se", "2i", 0.3191, 0.1395, 0.0716], ["Se", "2i", 0.4122, 0.8996, 0.7113], ["Se", "2i", 0.4393, 0.7597, 0.4997], ["Se", "2i", 0.4754, 0.612, 0.1003]], "relaxed_in": "r²SCAN+rVV10", "starting_structure": "a guess, made by putting other elements into another crystal's structure, and relaxing or resizing it with learned potentials"}, "ground_state": {"method": "r²SCAN+rVV10", "program": "our DFT code", "energy_above_hull_meV_per_atom": 0, "magnetic_order": "none"}, "notes_on_the_results": {"notes": ["Charges from +2 to −2 were calculated, in a supercell of 96 atoms whose images lie 11.4 Å apart. There, at one mean-value k-point, away from Γ, VASP relaxed 16 defect structures with PBEsol, and then, with r²SCAN+rVV10, the best at each charge that the defect held. A relaxation stops, often at its first step in the second functional, once it is predicted to gain under 4 meV more in the first or 8 meV in the second, and that gain is counted. One that runs out of steps may have up to 50 meV left. The size correction (after Kumagai and Oba) uses a static permittivity of 6.7 to 19.0 by axis, from our DFT code's perturbation theory with r²SCAN. That functional gives this crystal a direct gap of only 0.40 eV, so the permittivity is a rough one, from a coarse k-mesh that avoids the points of high symmetry.", "VASP then ran HSE06 on three of the defect's structures and on the perfect cell, with the atoms held. Those are the states that were stable in r²SCAN or might become so, and the hybrid hasn't tested any other charge. The valence-band top is the perfect cell's highest level, moved by r²SCAN's step from its k-point to the true top, and the gap of 0.9 eV is HSE06's by our DFT code.", "As the Fermi level rises through the gap, the defect's charge goes from +2 to +1, then 0. (+2/+1) lies 0.31 eV above the valence-band top and 0.62 eV below the conduction-band bottom. (+1/0) lies 0.42 eV above the valence-band top and 0.51 eV below the conduction-band bottom. No negative state was found to be stable in the gap.", "Counting from the valence-band top, the study from r²SCAN+rVV10's energies, in the same gap, has (+2/+1) at 0.26 eV; (+1/0) at 0.37 eV.", "At a charge of 0, it has 1 Se at 2.34 Å. At a charge of +1, with one unpaired electron and 68% of the atoms' spin on two Se, it has 2 Se at 2.33 to 2.78 Å. At a charge of +2, it has 2 Se at 2.40 to 2.45 Å.", "The charge +1 is stable by only 0.05 eV, which is within this method's error, so it may not be stable at all."], "on_the_method": {"known_error": "This sort of defect wasn't checked systematically, but donors' levels deeper than 0.1 eV were 0.3 eV from measured ones on average, and anion vacancies' 0.5 eV."}}, "run_times": {"this_property": ["Our DFT code, r²SCAN single point, 2 runs (32 atoms): 12 s (16 k-points) and 31 s (60 k-points) on 16 vCPUs (AMD EPYC).", "Our DFT code, r²SCAN single point with band energies, 3 runs (32 atoms): from 21 s (24 k-points, bands at 4 k-points) to 87 s (36 k-points, bands at 134 k-points) on 16 vCPUs, summing to 2.4 min.", "Our DFT code, HSE06 single point with band energies (32 atoms, 12 k-points, bands at 2 k-points): 5.8 min on 32 vCPUs (Intel Xeon).", "Our DFT code, HSE06 single point (32 atoms, 12 k-points): 4.2 min on 32 vCPUs (Intel Xeon).", "Our DFT code, r²SCAN DFPT permittivity and Born charges with their ground state (32 atoms, 12 k-points): 32 min on 16 vCPUs (AMD EPYC).", "Our DFT code, r²SCAN DFPT Γ-point phonons with their ground state (32 atoms, 12 k-points): 2.6 min on 16 vCPUs (AMD EPYC).", "pydefect, finite-size charge corrections, 16 runs: 2 s each on 4 vCPUs, summing to 32 s.", "Its runs, timed or not, include those on the perfect crystal, and the semilocal search for the defect's structures."]}}